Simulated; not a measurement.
{"formula": "Cs2Hg6S7", "space_group": "P4_2nm", "property": "relaxed structure and ground state", "method": {"name": "optB88-vdW", "program": "VASP 6.6.1", "in_general": "The crystal is relaxed with density functional theory in VASP, a plane-wave PAW code, using optB88-vdW, a nonlocal van der Waals functional, with spin. DFT starts from a learned potential's guess (PET-MAD or PET-OMat) where that lies near the starting structure, and from the starting structure too where the guess goes far. A few collinear magnetic orders are tried wherever a moment survives, and the relaxation keeps the starting symmetry unless such an order lowers it. All this is at 0 K, for perfectly ordered crystals, without zero-point energy, spin–orbit coupling or a Hubbard U. VASP gives the energies, forces and stresses, and our own optimiser moves the atoms and the cell, with the stress corrected for the finite cutoff."}, "values": {"volume_Å3_per_atom": 28.31, "density_g_per_cm3": 6.62, "formation_energy_eV_per_atom": -0.46, "band_gap_eV": 0.62, "least_direct_gap_eV": 0.63, "magnetic_order": "none"}, "structure": {"cell": {"a": 14.182, "c": 4.222}, "sites": [["Cs", "4c", 0.1698, 0.1698, 0], ["Hg", "4c", 0.4017, 0.4017, 0.1006], ["Hg", "8d", 0.0743, 0.6521, 0.006], ["S", "2a", 0, 0, 0.2727], ["S", "4c", 0.3165, 0.3165, 0.4985], ["S", "8d", 0.0223, 0.305, 0.5051]], "relaxed_in": "optB88-vdW", "starting_structure": "a measured one from the Crystallography Open Database", "before_relaxation": {"space_group": "P4_2nm", "cell": {"a": 14.063, "c": 4.189}, "sites": [["Cs", "4c", 0.1689, 0.1689, 0], ["Hg", "4c", 0.4008, 0.4008, 0.1013], ["Hg", "8d", 0.0741, 0.6525, 0.0085], ["S", "2a", 0, 0, 0.2851], ["S", "4c", 0.3172, 0.3172, 0.5038], ["S", "8d", 0.0207, 0.308, 0.5071]]}}, "measured": ["Measured at 215 K: a = 14.063 Å and c = 4.189 Å (Bugaris and Ibers, Acta Crystallographica E, 2008; COD 2219453). The relaxed volume is 2.5% larger. In the measured cell, the relaxed fractional coordinates put every atom within 0.05 Å of its measured place."], "notes_on_the_results": {"notes": ["Relaxed Cs₂Hg₆S₇: space group P4_2nm, 30 atoms in the primitive cell, 28.31 Å³ per atom, 6.62 g/cm³", "Neighbours: Cs has 7 S at 3.52 to 3.63 Å. Hg1 has 3 S (1 at 2.40, 1 at 2.41 and 1 at 3.06 Å, the nearest two 171° apart) [HgS₃, flat, with angles of 89, 101 and 171°; 3 more S at 3.42 to 3.45 Å]. Hg2 has 4 S (1 at 2.51, 2 at 2.59 and 1 at 2.80 Å) [HgS₄, with angles of 95 to 122°]. S1 has 2 Hg at 2.41 Å (110° apart) and 2 Cs at 3.59 Å. S2 has 4 Hg (1 at 2.40, 2 at 2.80 and 1 at 3.06 Å) and 2 Cs at 3.62 and 3.63 Å. S3 has 3 Hg (1 at 2.51 and 2 at 2.59 Å) and 2 Cs at 3.52 and 3.55 Å. The shortest Hg–Hg distance is 3.94 Å.", "Formation energy: −0.460 eV per atom, from bcc Cs (space group Im-3m), β-Hg (space group I4/mmm; optB88-vdW puts this form 26 meV per atom lower than α-Hg) and orthorhombic S₈ (space group Fddd).", "Magnetism: no moments survive from a start with parallel spins.", "Band gap (optB88-vdW): 0.62 eV, indirect, from a point near k = (0.22, 0, 0) to Γ. At their nearest, the two edges' k-points lie 0.10 Å⁻¹ apart. The least direct gap is 0.63 eV, at Γ. Here k is in the reciprocal axes of the conventional cell."]}, "run_times": {"this_calculation": ["VASP, optB88-vdW single point, 2 runs (30 atoms): 3.1 min (6 k-points, spin-polarised, light settings) and 6.1 min (32 k-points) on 32 vCPUs (AMD EPYC).", "The learned potential PET-OMat, finite-difference Hessian to precondition DFT's relaxation (30 atoms): 9 s on 4 vCPUs (AMD EPYC).", "VASP, optB88-vdW relaxation (30 atoms, 12 k-points, 3 steps): 7.0 min on 32 vCPUs (AMD EPYC).", "VASP, optB88-vdW single point with band energies (30 atoms, 32 k-points, bands at 55 k-points): 14 min on 32 vCPUs (AMD EPYC).", "Together these used 16 vCPU-hours."]}}